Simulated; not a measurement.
{"formula": "BaSrCuO3", "space_group": "C2/m", "property": "a calculation that gave no result", "of": {"calculation": "an absorption spectrum", "settings": {"gap": "HSE06", "wavelength": 589, "thickness": 500}}, "method": {"name": "an absorption spectrum, for the crystal as relaxed in r²SCAN", "program": "dft"}, "notes": ["The remaining notes are on the crystal's structure and ground state.", "r²SCAN can choose the wrong magnetic order, or give one to a crystal that really has none."], "caution": "The crystal's structure or ground state is in some doubt; see the notes after the results.", "structure": {"cell": {"a": 13.33, "b": 4, "c": 7.347, "beta": 105.8}, "sites": [["Ba", "4i", 0.1452, 0, 0.0751], ["Sr", "4i", 0.1469, 0, 0.5707], ["Cu", "4i", 0.4992, 0, 0.7312], ["O", "4i", 0.0003, 0, 0.2686], ["O", "4i", 0.3474, 0, 0.6608], ["O", "4i", 0.3502, 0, 0.1903]], "relaxed_in": "r²SCAN", "starting_structure": "a calculated one from the Alexandria database"}, "ground_state": {"method": "r²SCAN", "program": "dft", "energy_above_hull_meV_per_atom": 7, "magnetic_order": "antiferromagnetic"}, "notes_on_the_results": {"notes": ["It was stopped before it finished.", "The remaining notes are on the crystal's structure and ground state.", "Without a U, the gap in r²SCAN of a compound with moments on an open d shell can be several times too narrow."]}, "run_times": {"this_calculation": ["r²SCAN single point with independent-particle optics, unfinished (24 atoms, 120 k-points, 118 empty bands, spin-polarised): 5.0 h on 16 vCPUs (AMD EPYC)."]}}